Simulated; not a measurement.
{"formula": "TiO2", "space_group": "P4_2/mnm", "property": "point defect", "of": {"defect": "Mn on Ti's site"}, "method": {"name": "DD-RSH-CAM supercell at one k-point, with the atoms relaxed from where r²SCAN left them after a search in PBEsol, and corrected for its size, with r²SCAN's changes of energy in a larger supercell of 192 atoms", "program": "VASP 6.6.1, with our DFT code for the band gap and the permittivities, and pydefect 0.10.1 for the correction", "known_error": "Only four levels of V to Ni in semiconductors were checked, which were 0.5 eV from measured ones on average and up to 1.2; those tests had no larger supercell and no relaxation in the hybrid. This method failed a later check on 3d metals on a host atom's site, though it would have passed without the cases in Ge. It missed 4 of 13 measured levels, and we allowed at most a fifth. With each missed one put at a band edge, it was off by 27% of the gap on average, and a guess of mid-gap by 28%. That leaves out 32 more, which it hadn't settled or hadn't been run for. Of the 8 in hosts other than Ge it missed 1, and was off by 19%, against that guess's 23%."}, "notes": ["Charges from +3 to −3 were calculated, in a supercell of 78 atoms whose images lie 9.7 Å apart. There, at one mean-value k-point, away from Γ, VASP relaxed 41 defect structures with PBEsol, and then, with r²SCAN, the best at each charge that the defect held. A relaxation stops, often at its first step in the second functional, once it is predicted to gain under 4 meV more in the first or 8 meV in the second, and that gain is counted. One that runs out of steps may have up to 50 meV left. The size correction (after Kumagai and Oba) uses a static permittivity of over 200.", "The remaining notes are on the crystal's structure and ground state.", "A real form can lie above another if it is made at high pressure or temperature. DFT can also misrank two forms, as r²SCAN puts rutile above anatase, and hcp Co above bcc.", "The gap in r²SCAN is typically 20 to 30% too narrow, by our tests."], "caution": "Some of these results are doubtful; see the notes after them.", "structure": {"cell": {"a": 4.597, "c": 2.954}, "sites": [["Ti", "2a", 0, 0, 0], ["O", "4f", 0.3046, 0.3046, 0]], "relaxed_in": "r²SCAN", "starting_structure": "a measured one from the Crystallography Open Database"}, "values": {"stable_charges": null, "transition_levels": null}, "ground_state": {"method": "r²SCAN", "program": "our DFT code", "energy_above_hull_meV_per_atom": 14, "magnetic_order": "none"}, "notes_on_the_results": {"notes": ["VASP then relaxed the perfect cell and eight of the defect's structures in DD-RSH-CAM, on the same lattice. The perfect cell's atoms moved by up to 0.01 Å, which gained 0.06 eV, and the defect's structures were given the same moves beforehand. The valence-band top is the perfect cell's highest level, moved by r²SCAN's step from its k-point to the true top. The gap of 4.07 eV is DD-RSH-CAM's by our DFT code on r²SCAN's structure, plus the 0.02 eV by which relaxing widened it at the cell's k-point. DD-RSH-CAM's share of exact exchange falls from 100% at short range to 14% at long range, which is the inverse of the crystal's electronic permittivity, and is half way between at 0.3 Å. Where a band edge is made of d levels whose shell isn't full, DD-RSH-CAM's gap can be far too wide: by 1 to 3 eV in the monoxides from MnO to NiO (Liu et al., 2020, J. Phys.: Condens. Matter 32, 015502). In our tests it is 0.7 eV too wide in TiO₂, whose shell is empty, and in LiCoO₂, whose cobalt has no moment, it is 6.5 eV where HSE06 gives 4.2.", "With r²SCAN, VASP also relaxed the states that are stable or nearly so in a larger supercell, of 192 atoms whose images lie 13.0 Å apart, and corrected them likewise. That changed their energies by +0.16 eV at +3, −0.11 eV at +2, 0.00 eV at 0, +0.02 eV at −1 and +0.08 eV at −2. DD-RSH-CAM wasn't run in that cell, and its energies at those charges are given the same changes.", "Its levels in DD-RSH-CAM aren't settled, since not every run finished soundly.", "Counting from the valence-band top, the study from r²SCAN's energies, in HSE06's gap of 3.4 eV, has (+3/0) unsettled at 0.13 eV; (0/−1) at 2.07 eV; (−1/−2) at 2.53 eV. That puts (0/−1) 1.31 eV and (−1/−2) 0.85 eV below HSE06's conduction-band bottom. Not all of that study's levels are settled.", "These further numbers aren't settled. By DD-RSH-CAM's own states, at +3, +2, 0, −1, −2 and −3, (+2/0) lies 0.96 eV above the valence-band top, (0/−1) lies 1.24 eV above the valence-band top and (−1/−2) lies 1.77 eV below the conduction-band bottom.", "No functional gave this defect settled charges or levels, so there are none to compare.", "Across a series of dopants on Ti's site in this crystal, r²SCAN, HSE06 and DD-RSH-CAM mostly agree on the trend of the levels that all three give as values. Among 10 dopants, 41 pairs of those levels have the same charges and lie at least 5% of the gap apart in some functional, and all three put 37 of these pairs in the same order. That leaves out any level that one of them doesn't settle, on which they may agree less. On whether a dopant can turn positive, negative, both or neither anywhere in the gap, they agree for 12 of the 13 whose stable charges all three give.", "The remaining notes are on the crystal's structure and ground state.", "The crystal lies 14 meV per atom above another structure of this formula, a measured one (COD 7206075) in space group I4_1/amd."]}, "run_times": {"this_property": ["Our DFT code, r²SCAN DFPT permittivity and Born charges with their ground state (6 atoms, 216 k-points, further k-points of its own for the field's response): 11 s on 4 vCPUs (AMD EPYC).", "Our DFT code, RPA@r²SCAN dielectric matrix at one q-point with its ground state (6 atoms, 8 k-points, 560 empty bands, 150 eV screening cutoff): 6 s on 4 vCPUs (AMD EPYC).", "Our DFT code, DD-RSH-CAM single point (6 atoms, 200 k-points): 11 s on 16 vCPUs (AMD EPYC).", "Our DFT code, DD-RSH-CAM's screened stand-in single point with band energies (6 atoms, 200 k-points, bands at 3 k-points): 23 s on 16 vCPUs (AMD EPYC).", "Our DFT code, r²SCAN single point (6 atoms, 144 k-points): 5 s on 4 vCPUs (AMD EPYC).", "Our DFT code, HSE06 single point with band energies (6 atoms, 200 k-points, bands at 3 k-points): 17 s on 16 vCPUs (AMD EPYC).", "Our DFT code, r²SCAN single point with band energies (6 atoms, 490 k-points, bands at 4 k-points): 9 s on 4 vCPUs (Intel Xeon).", "Our DFT code, r²SCAN DFPT Γ-point phonons, permittivity and Born charges with their ground state (6 atoms, 216 k-points, further k-points of its own for the field's response): 23 s on 4 vCPUs (AMD EPYC).", "Our DFT code, r²SCAN DFPT Γ-point phonons with their ground state (6 atoms, 882 k-points): 14 s on 16 vCPUs (AMD EPYC).", "pydefect, finite-size charge corrections, 54 runs: 2 to 3 s each on 4 vCPUs, summing to 2.1 min.", "Its runs, timed or not, include those on the perfect crystal, and the semilocal search for the defect's structures."]}}